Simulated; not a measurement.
{"material": "Pnma LaLuO₃(100) on Pm-3m FeCo(110)", "what": "A dielectric film's permittivity, and the inverse capacitance of its ideal interface, calculated in r²SCAN+rVV10", "check_against_measurements": "The interface capacitance from this method failed its check against measurements, so it is only an ideal, abrupt interface's and shouldn't be taken for a real device's. On six measured capacitors it did worse than guessing, being about 60 m²/F too low for two of amorphous Al₂O₃, for which sapphire stood in, and from 7 too low to 9 too high for the others. The permittivities were far better than guessing, but also missed the bars that were set beforehand: the static one through a few crystals with soft modes, and the electronic one narrowly.", "cell": {"method": "Both lattices are from r²SCAN+rVV10 in VASP, and the electrode is strained to fit the film. This is the pair's smallest fit, whose faces needn't be those that would grow. The learned potential PET-MAD, with D3's dispersion, relaxed 32 placings and chose the endings and how the two lie. The potential has no spin, so it held the electrode rigid, with stand-ins for any Fe or Co. r²SCAN+rVV10 in our DFT code then relaxed the stack to 0.01 eV/Å, within any symmetry that it nearly had, and with the electrode's last 3 Å held where that potential left it. In DFT the electrode started as a ferromagnet. It wasn't searched for unstable modes, and nothing tests whether the two would react.", "film": {"bulk_lattice_lengths_A": [5.956, 8.295, 5.778], "atoms": 90, "thickness_between_outer_atoms_A": 25.8, "plane_at_the_interface_before_relaxing": "2 O"}, "electrode": {"bulk_lattice_lengths_A": [2.828, 2.828, 2.828], "atoms": 40, "thickness_between_outer_atoms_A": 8.0, "plane_at_the_interface_before_relaxing": "4 Fe and 4 Co", "strain_in_the_plane": "+3.7% and +2.2%"}, "shortest_distance_across": "1.88 Å, from the electrode's Fe to the film's O"}, "definitions": "The permittivity is along the film's normal. For a film of thickness t, 1/C per area is t/(ε ε₀) plus this one interface's inverse capacitance, and a capacitor's other interface adds its own. t counts from where the film would begin if all its atoms had the density of its middle, and each Å by which that plane is moved into the film adds 11.29/ε m²/F. A negative value only means that the film acts thinner than t. The added oxide thickness is the same quantity in Å of SiO₂. The electrode's imperfect screening is included. A small part of that, the Fermi level's rise within its bands, was worked out from its levels outside the program. Here t counts from 1.24 Å above the electrode's highest atom. Our DFT code's own output counts t from the input's dielectric_boundary, midway between the two sides, and lacks that small part, so it prints another value.", "with_relaxed_ions": {"method": "r²SCAN+rVV10, on 5×3 k-points with 0.15 eV of Gaussian smearing. A charged sheet over the film draws in 3×10¹² electrons per cm², and the values come from a straight line through the potential's change in the film. The ions relax in its field, at 0 K, with the film free along its normal and in shear but clamped in its plane. Constant forces cancel those that the first relaxation left.", "program": "Our DFT code (PAW, 500 eV)", "known_error": "The permittivity was a median of 4% from measurements at room temperature, on 39 crystals, but four of the five measured above 30 came out 18 to 110% too high. The inverse capacitance failed its check, and in trials on about 40 stacks a thicker film, a tighter relaxation or an electrode's finer k-mesh moved it by up to 0.8 m²/F, but for one that then fell into another structure.", "warnings": ["Some of these results are doubtful; see the notes after them."], "moment_of_the_cell_bohr_magnetons": 95.5, "errors_from_the_lines_bend_and_any_leak_alone": {"permittivity": 0.9, "inverse_capacitance_m2_per_F": 0.2}, "static_permittivity": 25.5, "inverse_interface_capacitance_m2_per_F": -1.5, "added_oxide_thickness_A": -0.5, "notes_on_the_results": {"warnings": ["The gate stack's results may be inaccurate because the permittivity varies by 3.4% near the middle of the film. Use a thicker film of one material."]}}, "with_frozen_ions": {"method": "r²SCAN+rVV10, on 5×3 k-points with 0.15 eV of Gaussian smearing. A charged sheet over the film draws in 3×10¹² electrons per cm², and the values come from a straight line through the potential's change in the film. The ions are frozen.", "program": "Our DFT code (PAW, 500 eV)", "known_error": "The permittivity was 5% too high on average, against 36 measured crystals. This inverse capacitance wasn't compared with measurements. A k-mesh twice as fine moved it by up to 0.3 m²/F on ten electrodes. VASP repeated it within 0.5 on five of the six stacks that had a value in both codes.", "moment_of_the_cell_bohr_magnetons": 95.5, "errors_from_the_lines_bend_and_any_leak_alone": {"permittivity": 0.002, "inverse_capacitance_m2_per_F": 0.02}, "electronic_permittivity": 4.44, "inverse_interface_capacitance_m2_per_F": -0.3, "added_oxide_thickness_A": -0.1}, "bulk_crystal": {"method": "The dielectric response of the film's bulk crystal in r²SCAN+rVV10, along the film's normal, at 0 K and in a fixed cell", "program": "our DFT code", "known_error": "Against measurements, the electronic value was 5% too high on average (41 crystals). The static one was a median of 5% off (43), but up to 60% too high where a mode is soft, and over three times too high in rutile.", "warnings": ["Some of these results are doubtful; see the notes after them."], "pressure_at_this_lattice_GPa": 2.5, "static_permittivity": 25.0, "electronic_permittivity": 4.44, "notes_on_the_results": {"warnings": ["The static dielectric tensor may be off by 0.1% because a polar mode is soft. Rerun with .accuracy('high') and without any SCF tolerance, then compare the two tensors."]}}, "structure": {"about": "As relaxed above. The first 90 atoms are the film's.", "cell_in_the_plane_A": [[5.778, 0.0], [0.0, 8.295]], "symbols": "O O La O Lu Lu O La O O O O La O Lu Lu O La O O O O La O Lu Lu O La O O O O La O Lu Lu O La O O O O La O Lu Lu O La O O O O La O Lu Lu O La O O O O La O Lu Lu O La O O O O La O Lu Lu O La O O O O La O Lu Lu O La O O Fe Co Fe Co Fe Co Fe Co Fe Co Fe Co Fe Co Fe Co Fe Co Fe Co Fe Co Fe Co Fe Co Fe Co Fe Co Fe Co Fe Co Fe Co Fe Co Fe Co", "positions_A": "3.57 4.00 41.67; 3.57 0.13 41.67; 2.84 6.21 41.02; 0.49 2.07 41.19; 5.51 0.10 40.78; 5.51 4.04 40.78; 5.15 6.21 40.68; 2.73 2.07 40.68; 1.54 4.68 39.63; 1.54 7.75 39.63; 4.59 3.66 38.95; 4.59 0.48 38.95; 0.01 6.21 38.18; 2.07 2.07 38.19; 2.75 0.01 37.87; 2.75 4.13 37.87; 3.44 6.21 37.67; 5.59 2.07 37.48; 1.03 4.67 36.63; 1.03 7.76 36.63; 3.89 3.62 36.02; 3.89 0.51 36.02; 2.67 6.21 35.18; 0.57 2.07 35.12; -0.12 -0.02 34.83; -0.12 4.15 34.83; 4.95 6.21 34.54; 2.85 2.07 34.52; 1.65 4.68 33.65; 1.65 7.75 33.65; 4.54 3.62 33.00; 4.54 0.52 33.00; -0.04 6.21 32.13; 2.07 2.07 32.13; 2.77 -0.01 31.83; 2.77 4.14 31.83; 3.46 6.21 31.52; 5.57 2.07 31.52; 1.00 4.66 30.65; 1.00 7.77 30.65; 3.88 3.62 30.00; 3.88 0.51 30.00; 2.68 6.21 29.12; 0.57 2.07 29.12; -0.12 -0.01 28.82; -0.12 4.14 28.82; 4.96 6.21 28.52; 2.85 2.07 28.51; 1.65 4.66 27.64; 1.65 7.77 27.64; 4.54 3.62 26.99; 4.54 0.51 26.99; -0.04 6.21 26.12; 2.07 2.07 26.11; 2.77 -0.01 25.81; 2.77 4.14 25.81; 3.46 6.21 25.50; 5.57 2.07 25.50; 0.99 4.66 24.63; 0.99 7.77 24.63; 3.88 3.62 23.98; 3.88 0.52 23.98; 2.68 6.21 23.10; 0.57 2.07 23.10; -0.12 -0.01 22.80; -0.12 4.14 22.80; 4.96 6.21 22.48; 2.85 2.07 22.50; 1.64 4.66 21.62; 1.64 7.77 21.62; 4.52 3.61 21.00; 4.52 0.52 21.00; -0.05 6.21 20.06; 2.09 2.07 20.04; 2.77 8.29 19.82; 2.77 4.14 19.82; 3.43 6.21 19.53; 5.55 2.07 19.48; 1.00 4.63 18.61; 1.00 7.80 18.61; 3.95 3.65 18.00; 3.95 0.49 18.00; 2.76 6.21 17.15; 0.45 2.07 17.12; -0.08 8.24 16.78; -0.08 4.19 16.78; 5.02 6.21 16.76; 2.72 2.07 16.67; 1.92 4.35 15.91; 1.92 8.08 15.91; 1.82 4.14 6.00; 3.26 2.07 6.00; 1.82 2.07 7.94; 3.26 4.14 7.94; 1.81 4.14 9.91; 3.26 2.07 9.91; 1.80 2.07 11.91; 3.23 4.14 11.86; 1.85 4.15 14.04; 3.32 2.07 13.72; 1.82 8.29 6.00; 3.26 6.21 6.00; 1.82 6.21 7.94; 3.26 8.29 7.94; 1.81 8.29 9.91; 3.26 6.21 9.91; 1.80 6.21 11.91; 3.23 8.29 11.86; 1.85 8.28 14.04; 3.29 6.21 13.71; 4.70 4.14 6.00; 0.37 2.07 6.00; 4.70 2.07 7.94; 0.37 4.14 7.94; 4.70 4.14 9.92; 0.38 2.07 9.90; 4.73 2.07 11.86; 0.40 4.14 11.88; 4.67 4.11 13.73; 0.31 2.07 13.81; 4.70 8.29 6.00; 0.37 6.21 6.00; 4.70 6.21 7.94; 0.37 8.29 7.94; 4.70 8.29 9.92; 0.37 6.21 9.90; 4.71 6.21 11.87; 0.40 8.29 11.88; 4.67 8.32 13.73; 0.31 6.21 13.79"}, "run_times": ["structure search with the learned potential PET-MAD and D3 (130 atoms): 222 s on 16 vCPUs (AMD EPYC).", "r²SCAN+rVV10 relaxation of the stack in our DFT code, with no result: 359 s on 16 vCPUs (AMD EPYC).", "r²SCAN+rVV10 relaxation of the stack in our DFT code (130 atoms): 844 s on 32 vCPUs (AMD EPYC).", "r²SCAN+rVV10 gating of the stack with frozen ions in our DFT code (130 atoms): 1,353 s on 32 vCPUs (AMD EPYC).", "r²SCAN+rVV10 gating of the stack with relaxed ions in our DFT code (130 atoms): 4,870 s on 60 vCPUs (Intel Xeon).", "r²SCAN+rVV10 dielectric response of the bulk crystal in our DFT code (20 atoms): 229 s on 16 vCPUs (AMD EPYC)."]}